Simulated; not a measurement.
{"formula": "Ca4IrO6", "space_group": "R-3c", "property": "quasiparticle band gap", "method": {"name": "G₀W₀ from HSE06, without phonons or spin–orbit coupling", "program": "VASP 6.6.1", "known_error": "We have no test on such magnets, and in our tests on 15 magnetic insulators of 3d metals, G₀W₀ from HSE06 was within 0.45 eV of the measured gap, mostly an optical one, in five of divalent manganese, and 0.8 to 1.8 eV too wide in the others, but in one more, which r²SCAN leaves nearly without a gap, it was 1.1 eV too narrow."}, "notes": ["The least direct gap is taken within one spin.", "Spin–orbit coupling on Ir could move the gap by tenths of an eV or more, either way.", "VASP gives the quasiparticle levels, in the ground state's magnetic order, and our own scripts extrapolate them in k-points and basis and interpolate them between k-points.", "Coordinates of k are in the reciprocal axes of the conventional cell.", "The remaining notes are on the crystal's structure and ground state.", "The ground state's two gaps alone don't show whether spin–orbit coupling has inverted the bands.", "Without a U, r²SCAN can turn an insulating oxide or halide with moments into a metal.", "The magnetic orders were compared without spin–orbit coupling, which is strong on Ir, and can change which is lowest.", "r²SCAN can give a metal moments that are too large, or that the real one lacks, and can choose the wrong order."], "caution": "Some of these results are doubtful; see the notes after them.", "values": {"band_gap_eV": 1.9, "gap_type": "indirect, but nearly direct", "valence_top_at": "near k = (0, 0.69, 0.51)", "conduction_bottom_at": "near k = (0.63, 0, 0.03)", "least_direct_gap_eV": 1.96, "least_direct_gap_at": "near k = (0.63, 0, 0.03)", "numerical_error_eV": 0.14, "band_gap_with_spin_orbit_eV": null, "band_gap_in_HSE06_eV": 1.29, "distance_between_the_two_spins'_valence_tops_eV": 0.28, "distance_between_the_two_spins'_conduction_bottoms_eV": 3.23, "quasiparticle_weight_at_valence_top": 0.77, "quasiparticle_weight_at_conduction_bottom": 0.77}, "structure": {"cell": {"a": 9.328, "c": 11.144}, "sites": [["Ca", "6a", 0, 0, 0.25], ["Ca", "18e", 0.3615, 0, 0.25], ["Ir", "6b", 0, 0, 0], ["O", "36f", 0.0321, 0.1918, 0.3959]], "relaxed_in": "r²SCAN", "starting_structure": "a measured one from the Crystallography Open Database"}, "ground_state": {"method": "r²SCAN", "program": "our DFT code", "energy_above_hull_meV_per_atom": 30, "band_gap_eV": 0.0, "band_gap_with_spin_orbit_eV": 0.08, "magnetic_order": "ferromagnetic", "kind_of_order_is_decided_in_this_method": false}, "notes_on_the_results": {"notes": ["Both edges belong to the minority spin.", "Other k-points, in another valley or along a flat band, lie so near an edge in energy that whether the gap is direct is too close to tell.", "The valence top of the minority spin lies 0.28 eV above the other spin's, and the conduction bottom of the minority spin lies 3.23 eV below the other spin's. The two bottoms lie 3.00 eV apart in HSE06.", "By their charge within the atoms' spheres, at the nearest k-points that were calculated, the states at the top are 51% Ir d and 33% O p, and those at the bottom 59% Ir d and 21% O p. Those at the other spin's bottom are 52% Ir d and 19% O p. In these runs HSE06's own gap is 1.29 eV. The electrons' permittivity ε∞, in the RPA on HSE06's orbitals, is 3.8 on the finest mesh. The quasiparticles' weights Z are 0.77 at the top and 0.77 at the bottom.", "Convergence: meshes of 2 and 8 k-points, with the screening and the empty bands cut off at 100 eV, put the two edge states 1.82 eV apart. Extrapolating the mesh changes that by 0.00 eV, and extrapolating the basis by +0.08 eV. These steps are numerical, and only their sum is G₀W₀'s gap. The basis's effect was found by G₀W₀ from r²SCAN+U on a coarse mesh, with cutoffs of up to 310 eV, and carried to these states by a fit on their orbitals. The gap's numerical error is about ±0.14 eV, mostly from the basis. The error of the conduction bottoms' distance is about ±0.14 eV.", "With spin–orbit coupling and the spins along c, the gap is 2.02 eV and the two spins' conduction bottoms lie 3.27 eV apart. The shifts are those of like states in self-consistent r²SCAN+U, at the edges' k-points and others near them in energy. That run has a U of 4 eV, starts from the collinear filling of the d orbitals, and tries no other. These values with the coupling are unsure, since on Ir the coupling may be strong enough to reorder a shell or to bring another level to the gap, which such shifts would miss.", "HSE06 can hold up moments and open a false gap in a compound of a 4d or 5d metal that is really a metal, as many ruthenates and molybdates are.", "The remaining notes are on the crystal's structure and ground state.", "The magnetic order is undecided, since the lowest states are too close to rank with confidence.", "A distortion to a lower symmetry strains the crystal by up to 1.0% and shifts atoms by up to 0.03 Å, which is averaged out in the structure that is given."]}, "run_times": {"this_property": ["Our DFT code, HSE06 single point with band energies (22 atoms, 48 k-points, bands at 9 k-points, spin-polarised): 2.8 min on 16 vCPUs (AMD EPYC)."]}}